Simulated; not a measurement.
{"subject": "Diffusion of one Ta adatom on Ir(111)", "series": ["Adatoms on Ir(111), in which the adatom changes", "Ta adatoms on metals' close-packed faces, in which the substrate's metal changes"], "substrate": "The cell has Ir₆₄ and one adatom, in 10.84 × 10.84 Å at 60°, and is 22.1 Å high. It was cut from the fcc crystal (a = 3.834 Å in r²SCAN+rVV10), with close-packed rows along x, and its lowest 32 atoms are held. The clean slab was relaxed in each semilocal method, also from one random shake, which found nothing lower by over 0.02 eV. No other reconstruction was tried, whatever the real face does.", "method": {"r²SCAN+rVV10": "Plane-wave PAW in the DFT code, with a cutoff of 570 eV (the middle of a smooth one), 3 × 3 k-points centred on Γ, Gaussian smearing of 0.15 eV extrapolated to zero, and a dipole correction. Sites and saddles were run without spin, unless a test of each found a lower magnetic state. Each site and saddle is converged to 0.03 eV/Å on DFT's own forces, and each saddle's DFT curvature along its path is negative or nearly zero, unless a doubt says otherwise. Forces had an SCF tolerance of 1e-6 eV an atom, which is looser than the default. Each energy had the default, and the program's search for lower electronic states.", "PBEsol": "Converged in the same way at its own lattice constant (-0.1%), with a cutoff of 420 eV. Its points began at r²SCAN+rVV10's, and it had no search of its own for other sites or paths.", "RPBE": "Converged in the same way at its own lattice constant (+1.4%), with a cutoff of 420 eV. Its points began at r²SCAN+rVV10's, and it had no search of its own for other sites or paths.", "search": "The learned potential PET-MAD-S v1.6.0 and then PET-OMAD-S v1.0.0, corrected to this case's 11 r²SCAN+rVV10 points, proposed the structures. From 6 unlike places it found 2 sites and traced 2 paths between sites, and 4 exchanges with one surface atom, of which DFT followed the lowest if it came within about 0.6 eV of the hops. Every energy here is DFT's, but which sites a saddle joins, and the stability of each point in other directions, rest on that corrected potential. An exchange that DFT didn't follow can still end far below the adatom's lowest site.", "left_out": "The energies have no zero-point or thermal part, and no spin–orbit coupling. The cell is neutral, and the surface has no defects but those named."}, "known_errors": ["Against 87 measured barriers on flat faces, mostly of metals, r²SCAN+rVV10's median error is 26% (0.08 eV), more often too high than too low, which misses our mark of 20%. Between cases that share an adatom or a substrate and differ by over 0.1 eV, it has the right order in 169 of 186 pairs, with a mean error of 47% of the mean difference. The measurements have errors too, and those of different laboratories sometimes differ severalfold. On the 67 that all three have, the median errors are 25% in r²SCAN+rVV10, 26% in PBEsol and 19% in RPBE.", "Against 26 measured adsorption energies of metal atoms, nearly all on metals, r²SCAN+rVV10's median error is 26% (0.53 eV; always guessing the measured median gives 15%), and it binds too strongly in 21. That misses our mark of 10%.", "A harder search from other starts, begun on another potential, was made for 24 random cases of this sort. It changed none of 31 barriers by over 0.03 eV, and 2 more had a value in only one of the searches. Rearranged structures are only met by chance, and it met one over 0.1 eV below the usual search's lowest in 1 of those cases. In one its lowest site was 1.6 eV (20%) higher.", "In 15 random cases on flat metals, two more layers with a finer k-mesh and more vacuum changed barriers by a mean of 0.01 eV (2% of their mean size) and at most 0.03 eV, and adsorption energies by a mean of 0.04 eV (1% or less of their mean size) and at most 0.14 eV. In 1 case the larger cell gave no barrier. In one more the two cells' lowest sites were unlike structures, 2.8 eV apart.", "In 11 random cases on flat metals, a wider cell changed barriers by a mean of 0.01 eV (3% of their mean size) and at most 0.07 eV, and adsorption energies by a mean of 0.04 eV (1% of their mean size) and at most 0.11 eV. In one more the two cells' lowest sites were unlike structures, 1.1 eV apart."], "meanings": "An adsorption energy is from the clean slab and the free atom, and is negative where the atom binds. A barrier for hopping is the highest saddle on the lowest route that was found from the adatom's lowest site to a copy of it, less that site's energy. A structure counts as rearranged, and not as a site, if an atom of the slab has left its place, or if the adatom lies over 2 Å below where it would touch the slab from above (by covalent radii).", "energies_eV": {"barrier for hopping, in the easiest direction": {"r²SCAN+rVV10": 0.58, "PBEsol": 0.586, "RPBE": 0.556}, "adsorption energy": {"r²SCAN+rVV10": -8.335, "PBEsol": -8.807, "RPBE": -7.446}}, "agreement_between_methods": ["The barrier for hopping spans 0.030 eV among these 3 methods, or 5% of their mean size.", "The adsorption energy spans 1.361 eV among these 3 methods, or 17% of their mean size.", "They agree on the sign of each energy that more than one of them gives."], "rates_per_second": {"about": "At 25, 100, 250 and 400 °C, for crossing one copy of that saddle from the site that its barrier counts from, by transition-state theory with no tunnelling or recrossing. Every method takes r²SCAN+rVV10's prefactors, which treat the adatom alone, on a held slab, as a quantum harmonic oscillator. The prefactors haven't been checked against measurements, and an error of 0.1 eV in a barrier changes a rate 49-fold at 25 °C and 5.6-fold at 400 °C.", "hopping, in the easiest direction": {"prefactor": "2.6e12, 2.6e12, 2.5e12, 2.5e12 (from vibrations of 3.1, 3.1 and 6.3 THz at the site, and 3.9 and 6.1 THz across the saddle)", "r²SCAN+rVV10": "4.0e2, 3.7e4, 6.6e6, 1.2e8", "PBEsol": "3.2e2, 3.1e4, 5.8e6, 1.0e8", "RPBE": "1.0e3, 7.9e4, 1.1e7, 1.7e8", "fastest_over_slowest": "3.2, 2.5, 1.9, 1.7"}}, "routes_in_r²SCAN+rVV10": {"barrier for hopping, in the easiest direction": "Routes of this height span the whole plane. On the corrected potential one of them has 2 moves, of 1.6 and 1.6 Å, and advances by (-2.7, 0.0) Å."}, "sites_and_saddles_in_r²SCAN+rVV10": {"lowest site": {"place": "an hcp hollow (above an atom of the second layer)", "nearest_neighbours_A": "3 Ir at 2.39", "height_over_the_clean_slab's_outermost_atom_A": 1.82, "most_displaced_atom_of_the_slab": "Ir, by 0.15 Å", "adatom's_Bader_charge_e": 1.23, "adatom's_Hirshfeld_moment_muB": 0.0, "change_in_the_work_function_eV": -1.2, "atoms_around_the_adatom_A": "Ta 0.00 0.00 0.00; Ir 1.45 0.84 -1.71; Ir -1.45 0.84 -1.71; Ir 0.00 -1.67 -1.71; Ir 0.00 3.16 -1.81; Ir 2.74 -1.58 -1.81; Ir -2.74 -1.58 -1.81; Ir 0.00 0.00 -3.98"}, "saddle of the hop": {"energy_over_the_lowest_site_eV": 0.58, "place": "a bridge", "nearest_neighbours_A": "2 Ir at 2.32, 1 Ir at 2.75", "height_over_the_clean_slab's_outermost_atom_A": 1.81, "most_displaced_atom_of_the_slab": "Ir, by 0.18 Å", "adatom's_Bader_charge_e": 1.22, "adatom's_Hirshfeld_moment_muB": 0.0, "change_in_the_work_function_eV": -1.16, "adatom's_rough_share_of_the_motion_along_the_path": 0.89, "atoms_around_the_adatom_A": "Ta 0.00 0.00 0.00; Ir -1.52 -0.08 -1.76; Ir 1.52 -0.08 -1.76; Ir 0.00 2.22 -1.63; Ir 0.00 -2.43 -1.70; Ir -2.75 2.28 -1.80; Ir 2.75 2.28 -1.80; Ir 0.00 -0.89 -3.97; Ir 2.74 -2.47 -1.81; Ir -2.74 -2.47 -1.81"}, "other site 1": {"energy_over_the_lowest_site_eV": 0.282, "place": "an fcc hollow (above no atom of the second layer)", "nearest_neighbours_A": "3 Ir at 2.39", "height_over_the_clean_slab's_outermost_atom_A": 1.87, "most_displaced_atom_of_the_slab": "Ir, by 0.17 Å", "adatom's_Bader_charge_e": 1.23, "adatom's_Hirshfeld_moment_muB": 0.0, "change_in_the_work_function_eV": -1.2, "atoms_around_the_adatom_A": "Ta 0.00 0.00 0.00; Ir -1.43 -0.83 -1.73; Ir 1.43 -0.83 -1.73; Ir 0.00 1.65 -1.73; Ir -2.74 1.58 -1.86; Ir 0.00 -3.17 -1.86; Ir 2.74 1.58 -1.86"}}, "clean_surface": {"work_function_eV": {"r²SCAN+rVV10": 5.57, "PBEsol": 5.57, "RPBE": 5.31}, "top_layer's_d_band_centre_from_the_Fermi_level_eV": {"r²SCAN+rVV10": {"Ir": -2.32}}}, "free_atom": {"moment_muB": {"r²SCAN+rVV10": 3.0, "PBEsol": 3.0, "RPBE": 3.0}}, "run_times": ["r²SCAN+rVV10 relaxation of a bulk metal in the DFT code (1 atoms): 12 s on 8 vCPUs (AMD EPYC).", "r²SCAN+rVV10 relaxation of a clean slab (64 atoms): 551 s on 16 vCPUs (AMD EPYC).", "search for sites and paths on the learned potential PET-MAD-S v1.6.0 (65 atoms): 224 s on 8 vCPUs (AMD EPYC).", "r²SCAN+rVV10 single points that steer the search in the DFT code, 2 runs (65 atoms): 195 to 424 s each on 16 vCPUs (AMD EPYC, AMD EPYC 9755).", "search for sites and paths on the learned potential PET-OMAD-S v1.0.0, corrected to the DFT points so far, 2 runs (65 atoms): 87 to 143 s each on 8 vCPUs (AMD EPYC, Intel Xeon).", "r²SCAN+rVV10 points that settle a minimum, and its search for lower states, in the DFT code, 2 runs (65 atoms): 716 to 1,370 s each on 16 vCPUs (AMD EPYC, Intel Xeon).", "r²SCAN+rVV10 points that settle a saddle, and its search for lower states, in the DFT code (65 atoms): 1,286 s on 16 vCPUs (Intel Xeon 6975P-C).", "r²SCAN+rVV10 single point of a clean slab, with the search for lower states, in the DFT code (64 atoms): 474 s on 16 vCPUs (AMD EPYC).", "r²SCAN+rVV10 states of a free atom in the DFT code (1 atoms): 64 s on 8 vCPUs (AMD EPYC).", "r²SCAN+rVV10 single points for the adatom's vibrations in the DFT code, 2 runs (65 atoms): 429 to 445 s each on 16 vCPUs (Intel Xeon, Intel Xeon 6975P-C).", "PBEsol relaxation of a bulk metal in the DFT code (1 atoms): 8 s on 8 vCPUs (AMD EPYC).", "PBEsol relaxation of a clean slab, 2 runs (64 atoms): 17 to 185 s each on 16 vCPUs (AMD EPYC).", "PBEsol single point of a clean slab, with the search for lower states, in the DFT code (64 atoms): 175 s on 16 vCPUs (AMD EPYC).", "PBEsol states of a free atom in the DFT code (1 atoms): 16 s on 8 vCPUs (AMD EPYC).", "PBEsol points that settle a minimum, and its search for lower states, in the DFT code, 2 runs (65 atoms): 382 to 414 s each on 16 vCPUs (AMD EPYC 9755, Intel Xeon).", "PBEsol points that settle a saddle, and its search for lower states, in the DFT code (65 atoms): 265 s on 16 vCPUs (Intel Xeon).", "RPBE relaxation of a bulk metal in the DFT code (1 atoms): 9 s on 8 vCPUs (AMD EPYC).", "RPBE relaxation of a clean slab, 2 runs (64 atoms): 16 to 190 s each on 16 vCPUs (AMD EPYC).", "RPBE single point of a clean slab, with the search for lower states, in the DFT code (64 atoms): 210 s on 16 vCPUs (AMD EPYC).", "RPBE states of a free atom in the DFT code (1 atoms): 17 s on 8 vCPUs (AMD EPYC).", "RPBE points that settle a minimum, and its search for lower states, in the DFT code, 2 runs (65 atoms): 357 to 426 s each on 16 vCPUs (AMD EPYC, Intel Xeon 6975P-C).", "RPBE points that settle a saddle, and its search for lower states, in the DFT code (65 atoms): 291 s on 16 vCPUs (Intel Xeon)."]}